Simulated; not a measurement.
{"formula": "BaYbCdSbP", "space_group": "Cmc2_1", "property": "relaxed structure and formation energy", "method": {"name": "r²SCAN+rVV10", "program": "dft", "known_error": "On compounds with a large volume per atom in our tests, it missed measured formation enthalpies by 0.06 eV per atom and volumes by 1.7% on average. Its competing phases and elements may have used any of our builds. Put on one zero, their energies agreed within 0.13 meV per atom in nine of ten, but about one magnetic run in fifty ended in another state."}, "notes": ["A learned potential took the relaxation's first steps, and DFT finished it. No distortion of lower symmetry was looked for, except any that an order of spins or orbitals brings, so the crystal may be unstable against one.", "The hull is built from a list of measured and predicted phases of these elements, in the same method. Most of those were relaxed by a learned potential and then loosely by DFT, which in a few left the potential's cell as it was.", "Our list of phases has no other structure of this formula, so none was compared.", "r²SCAN binds trivalent Yb too weakly, by about 0.6 eV for each Yb atom beyond its usual error, and divalent YbCl₂ by 0.4, in our tests against measurement."], "caution": "Some of these results are doubtful; see the notes after them.", "values": {"formation_energy_eV_per_atom": -1.085, "energy_above_hull_meV_per_atom": 44, "cohesive_energy_eV_per_atom": 3.51, "band_gap_eV": 0.0, "states_at_fermi_level_per_eV_per_atom": 0.18, "unenhanced_sommerfeld_coefficient_mJ_per_K2_per_mol_of_atoms": 0.43, "density_g_per_cm3": 6.61, "volume_Å3_per_atom": 28.9, "magnetic_order": "none", "formation_energy_with_spin_orbit_eV_per_atom": -1.078, "band_gap_with_spin_orbit_eV": 0.0, "states_at_fermi_level_with_spin_orbit_per_eV_per_atom": null, "dimensions_of_bonding": 3, "is_polar": true, "nearest_neighbours_Å": {"Cd–P": 2.73, "Cd–Sb": 2.79, "Yb–P": 2.97, "Ba–P": 3.37}, "neighbours": {"Ba": "2 P at 3.37 Å, 4 Sb (2 at 3.49, 1 at 3.53 and 1 at 3.58 Å) and 1 Yb at 3.70 Å", "Yb": "4 P (2 at 2.97 and 2 at 3.05 Å), 1 Sb at 3.10 Å, 4 Cd (2 at 3.21 and 2 at 3.52 Å), 2 Yb at 3.61 Å and 1 Ba at 3.70 Å", "Cd": "2 P at 2.73 Å, 2 Sb at 2.79 Å and 4 Yb (2 at 3.21 and 2 at 3.52 Å)", "Sb": "2 Cd at 2.79 Å (105° apart), 1 Yb at 3.10 Å and 4 Ba (2 at 3.49, 1 at 3.53 and 1 at 3.58 Å)", "P": "2 Cd at 2.73 Å, 4 Yb (2 at 2.97 and 2 at 3.05 Å) and 2 Ba at 3.37 Å"}, "shortest_distances_of_other_pairs_Å": {"Ba–Cd": 3.84}, "lowest_mixture_of_other_formulas": [{"formula": "Ba2CdSb2", "space_group": "Cmc2_1", "share_of_atoms": 0.458, "formation_energy_eV_per_atom": -1.075, "structure_is_by_analogy": true}, {"formula": "YbP", "space_group": "Fm-3m", "share_of_atoms": 0.4, "formation_energy_eV_per_atom": -1.469, "structure_is_from": "the Materials Project"}, {"formula": "BaCd11", "space_group": "I4_1/amd", "share_of_atoms": 0.1, "formation_energy_eV_per_atom": -0.208, "structure_is_from": "the Materials Project"}, {"formula": "BaCd2Sb2", "space_group": "P-3m1", "share_of_atoms": 0.042, "formation_energy_eV_per_atom": -0.682, "structure_is_from": "the Materials Project"}], "energy_above_that_mixture_meV_per_atom": 44}, "structure": {"cell": {"a": 4.421, "b": 18.488, "c": 7.07}, "sites": [["Ba", "4a", 0, 0.1864, 0], ["Yb", "4a", 0, 0.0204, 0.2928], ["Cd", "4a", 0, 0.4099, 0.1348], ["Sb", "4a", 0, 0.1676, 0.5035], ["P", "4a", 0, 0.4509, 0.5061]], "relaxed_in": "r²SCAN+rVV10", "before_relaxation": {"source": "a calculated one from the Open Quantum Materials Database", "space_group": "Cmc2_1", "cell": {"a": 4.516, "b": 18.288, "c": 7.206}, "sites": [["Ba", "4a", 0, 0.1871, 0], ["Yb", "4a", 0, 0.0187, 0.2929], ["Cd", "4a", 0, 0.4118, 0.1325], ["Sb", "4a", 0, 0.1677, 0.5086], ["P", "4a", 0, 0.448, 0.5052]]}}, "notes_on_the_results": {"notes": ["The values with spin–orbit coupling rest on a further run, with no atom moved. All the others leave it out. The states vary steeply with energy near the Fermi level, so their average can be far from the density at that level itself.", "The states at the Fermi level are averaged over about 0.1 eV. Its bands overlap so little that this average may be what gives it most of them, so they and the Sommerfeld coefficient are only rough.", "Through its 4 P, Yb shares edges with 4 Yb, and corners with 4 Yb (Yb–P–Yb 143°). That count leaves out Ba, Cd and Sb.", "The formation energy is relative to bcc Ba, fcc Yb, hcp Cd, rhombohedral Sb and black P (measured enthalpies usually start from red P or else from white P, which lies higher).", "No lower state came from starting with parallel spins.", "It has no gap, as the valence and conduction bands overlap, by at least 0.10 eV. r²SCAN puts ytterbium's filled 4f states too high, which often closes a gap. In that functional the crystal's electrons nearly fill whole bands, so the real one may well be a semiconductor.", "With spin–orbit coupling it has no gap, as the valence and conduction bands overlap by at least 0.02 eV. Without it there is none, as they overlap by at least 0.10 eV. The two overlaps come from different k-points, so a change in them needn't all be the coupling's."]}, "run_times": {"relaxation_and_ground_state": ["The learned potential PET-MAD, first guess at the structure, which DFT may not use (10 atoms): 7 s on 4 vCPUs (AMD EPYC).", "r²SCAN+rVV10 single point, 2 runs (10 atoms): 23 s (135 k-points, light settings) and 50 s (36 k-points, spin-polarised) on 4 vCPUs (Intel Xeon).", "r²SCAN+rVV10 single point, 3 runs (10 atoms): from 16 s (135 k-points, spin-polarised, light settings) to 24 s (360 k-points) on 16 vCPUs (Intel Xeon), summing to 63 s.", "r²SCAN+rVV10 relaxation (10 atoms, 120 k-points, 7 steps): 29 s on 16 vCPUs (Intel Xeon).", "r²SCAN+rVV10 single point with band energies, 2 runs (10 atoms, 162 k-points): 48 s (bands at 166 k-points) and 70 s (bands at 492 k-points) on 16 vCPUs (Intel Xeon).", "r²SCAN+rVV10 single point with band energies (10 atoms, 162 k-points, bands at 9 k-points): 44 s on 4 vCPUs (Intel Xeon).", "r²SCAN+rVV10 single point with density of states (10 atoms, 80 k-points, 640-point k-mesh for the density of states): 31 s on 16 vCPUs (Intel Xeon).", "r²SCAN+rVV10+SOC single point with density of states (10 atoms, 80 k-points, 640-point k-mesh for the density of states): 82 s on 16 vCPUs (Intel Xeon).", "r²SCAN+rVV10+SOC single point with band energies (10 atoms, 80 k-points, bands at 12 k-points): 15 s on 16 vCPUs (AMD EPYC).", "Together these used 98 vCPU-minutes."]}}